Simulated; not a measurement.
{"formula": "Y4ZnAl", "space_group": "P4/mmm", "property": "a calculation that gave no result", "of": {"calculation": "magnetocrystalline anisotropy", "settings": {"functional": "r2SCAN", "self-consistent": false}}, "method": {"name": "magnetocrystalline anisotropy, for the crystal as relaxed in r²SCAN", "program": "dft"}, "notes": ["The remaining notes are on the crystal's structure and ground state.", "r²SCAN can give a metal moments that are too large, or that the real one lacks, and can choose the wrong order."], "structure": {"cell": {"a": 3.59, "c": 12.433}, "sites": [["Y", "2g", 0, 0, 0.3519], ["Y", "2h", 0.5, 0.5, 0.1421], ["Zn", "1a", 0, 0, 0], ["Al", "1d", 0.5, 0.5, 0.5]], "relaxed_in": "r²SCAN", "starting_structure": "a calculated one from the Alexandria database"}, "ground_state": {"method": "r²SCAN", "program": "dft", "energy_above_hull_meV_per_atom": 37, "magnetic_order": "antiferromagnetic"}, "notes_on_the_results": {"notes": ["The anisotropy is not settled, since the spins' response to spin–orbit coupling could not be solved."]}, "run_times": {"this_calculation": ["r²SCAN single point with force-theorem magnetic anisotropy, stopped by an error, 2 runs (12 atoms, 165 k-points, spin-polarised): 74 s to 2.2 min each on 16 vCPUs (AMD EPYC)."]}}